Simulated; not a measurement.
{"formula": "Li2BaNpF8", "space_group": "C2", "property": "Bader charges", "method": {"name": "r²SCAN+U (U = 1 eV on Np), with Bader's analysis of the density", "program": "our DFT code", "known_error": "In our tests on over 100 crystals, our DFT code's and VASP's mean charges of an element differed by 0.01 e in the median, and by about 0.3 e at most, in perchlorates, where our DFT code's match a calculation with all the electrons."}, "notes": ["A Bader charge is not an oxidation state: in a salt it's usually smaller, and in an alloy it also counts how the atoms share the space.", "Our own script averages the atoms' charges, and gives any maximum of the density on a bond between two like atoms of a non-metal or metalloid to those atoms.", "The values leave out spin–orbit coupling.", "The remaining notes are on the crystal's structure and ground state.", "The ground state's moments on neptunium are the spins alone, without the orbital moments that spin–orbit coupling brings. The real moments on neptunium, and their order, may be quite different, or they may vanish.", "An order of f orbitals can distort a crystal far more here than it really does.", "With spin–orbit coupling a gap in r²SCAN+U is usually too narrow, so it needn't be nearer the real one than the gap without.", "r²SCAN+U can choose the wrong magnetic order, or give one to a crystal that really has none."], "caution": "The crystal's structure or ground state is in some doubt; see the notes after the results.", "structure": {"cell": {"a": 7.489, "b": 11.89, "c": 5.274, "beta": 134.09}, "sites": [["Li", "2a", 0, 0, 0], ["Li", "2b", 0, 0.2382, 0.5], ["Ba", "2a", 0, 0.494, 0], ["Np", "2b", 0, 0.7471, 0.5], ["F", "4c", 0.1158, 0.9019, 0.8468], ["F", "4c", 0.1649, 0.3054, 0.3826], ["F", "4c", 0.2214, 0.6789, 0.0516], ["F", "4c", 0.2278, 0.5864, 0.6052]], "relaxed_in": "r²SCAN+U (U = 1 eV on Np)", "starting_structure": "a calculated one from the Alexandria database"}, "values": {"mean_charges_e": {"Li": 0.92, "Ba": 1.73, "Np": 2.87, "F": -0.8}, "mean_basin_volumes_Å3": {"Li": 3.2, "Ba": 23.1, "Np": 15.3, "F": 15.4}}, "ground_state": {"method": "r²SCAN+U", "program": "our DFT code", "energy_above_hull_meV_per_atom": 22, "magnetic_order": "ferromagnetic", "kind_of_order_is_decided_in_this_method": false}, "notes_on_the_results": {"notes": ["The remaining notes are on the crystal's structure and ground state.", "The magnetic order is undecided, since the lowest states are too close to rank with confidence."]}, "run_times": {"this_property": ["Our DFT code, r²SCAN+U single point with Bader charges (12 atoms, 256 k-points, spin-polarised): 75 s on 16 vCPUs (Intel Xeon)."]}}